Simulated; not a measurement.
{"formula": "MnV2O4", "space_group": "Fd-3m", "property": "the elastic constants, and the bulk, shear and Young's moduli", "method": {"name": "small strains, starting from the crystal as relaxed in PBE+D3", "program": "our DFT code", "run_in": "PBE+D3", "as_run": ["Our DFT code strained the relaxed crystal, in PBE+D3."], "in_general": "The cell is strained slightly along each independent direction, its atoms are relaxed, and the elastic constants are read from the stresses, in the ground state's own method and magnetic order. The moduli are Hill's means for a dense polycrystal at 0 K. They say how a perfect crystal gives at first, and nothing of when it yields or breaks. Our DFT code, VASP or ABINIT gives the forces and stresses, and our own scripts fit the constants to them. Outside our DFT code they also relax the atoms, and they correct VASP's stress for its cutoff.", "caveats": ["The ground state's runs didn't search the filling of the open d or f shell, so a state of lower energy, perhaps with a gap, may have been missed."]}, "notes": ["Our DFT code strained the relaxed crystal, in PBE+D3."], "caution": "Some of these results are doubtful; see the notes after them.", "values": {"bulk_modulus_in_GPa": 172, "shear_modulus_in_GPa": 41, "Young's_modulus_in_GPa": 114}, "structure": {"origin_choice": 2, "cell": {"a": 8.395}, "sites": [["Mn", "8a", 0.125, 0.125, 0.125], ["V", "16d", 0.5, 0.5, 0.5], ["O", "32e", 0.2604, 0.2604, 0.2604]], "relaxed_in": "PBE+D3", "starting_structure": "a measured one from the Crystallography Open Database"}, "notes_on_the_results": {"notes": ["Elastic constants in GPa (atoms relaxed under strains of about 2%, averaged over magnetic domains): C₁₁ = 223, C₁₂ = 147, C₄₄ = 43.7.", "A polycrystal, by Hill's mean: bulk modulus 172 GPa, shear modulus 41.2 GPa, Young's modulus 114 GPa, Poisson's ratio 0.39.", "A strain moves atoms by up to 0.07 Å, so a constant may depend on the strain's size."], "on_the_method": {"caveats": ["D3's coefficients change steeply with this crystal's size, which may have given it a false cell, energy, modulus or magnetic order."]}}, "run_times": {"this_calculation": ["Our DFT code, PBE+D3 relaxation in a fixed cell for the elastic constants, 5 runs (14 atoms, 12×12×12 k-mesh, spin-polarised): from 2.9 min (4 steps) to 32 min (8 steps) on 16 vCPUs, summing to 64 min.", "Our DFT code, PBE+D3 single point for the elastic constants (14 atoms, 12×12×12 k-mesh, spin-polarised): 56 s on 16 vCPUs (AMD EPYC).", "Together these used 17 vCPU-hours."]}}